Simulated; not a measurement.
{"formula": "PdAu2Sb6", "space_group": "P-31m", "property": "plasma frequency and Fermi velocity", "method": {"name": "r²SCAN+rVV10", "program": "The DFT code and BoltzTraP2 26.3.1", "known_error": "In our tests on 28 metals, its plasma frequencies missed the measured ones by 13% in the median and were mostly too high, most of all in the magnets Fe and FeSn, at 1.7 and 2.6 times the measured."}, "notes": ["BoltzTraP2 interpolated the bands from 1963 irreducible k-points. The sums over the Fermi surface are at 300 K, without spin–orbit coupling. The plasma frequency is Drude's, unscreened. All electrons are taken to have one mean free path λ, which isn't calculated. Correlations that make electrons heavier are left out."], "structure": {"cell": {"a": 7, "c": 5.388}, "sites": [["Pd", "1a", 0, 0, 0], ["Au", "2d", "1/3", "2/3", 0.5], ["Sb", "6k", 0.3574, 0, 0.2027]], "relaxed_in": "r²SCAN+rVV10", "starting_structure": "a calculated one from the Alexandria database"}, "values": {"plasma_frequency_eV": 4.62, "rms_fermi_velocity_1e5_m_per_s": 7.57, "resistivity_times_mean_free_path_1e-16_ohm_m2": 18.6, "lowest_plasma_frequency_eV": 4.41, "highest_plasma_frequency_eV": 4.72, "resistivity_times_mean_free_path_along_best_axis_1e-16_ohm_m2": 17.7, "resistivity_times_mean_free_path_along_worst_axis_1e-16_ohm_m2": 21.0}, "ground_state": {"method": "r²SCAN+rVV10", "program": "dft", "energy_above_hull_meV_per_atom": 68, "magnetic_order": "none"}, "notes_on_the_results": {"notes": ["The plasma frequency is 4.72 eV in the ab plane and 4.41 along c, with a root mean square of 4.62. On their own k-mesh, these sums have 0.36 states per eV and atom at the Fermi level.", "The resistivity times λ is 17.7 × 10⁻¹⁶ Ω m² in the ab plane and 21.0 along c, with a harmonic mean of 18.6."]}, "run_times": {"this_property": ["r²SCAN+rVV10 single point with band energies, 10 runs (9 atoms, 288 k-points): from 9 s (bands at 44 k-points) to 27 s (bands at 982 k-points) on 16 vCPUs (AMD EPYC), summing to 2.6 min.", "BoltzTraP2, band interpolation and Boltzmann transport, 5 runs (9 atoms, 5 bands): from 8 s (138 irreducible k-points) to 38 s (1,963 irreducible k-points) on 4 vCPUs (AMD EPYC), summing to 77 s.", "Together these used 47 vCPU-minutes."]}}